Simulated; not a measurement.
{"formula": "K3Cd2Cl2F5", "space_group": "I4/mmm", "property": "refractive index and optical absorption", "method": {"name": "r²SCAN by independent particles, moved to HSE06's gap, without excitons, local fields, phonons or spin–orbit coupling", "program": "dft", "known_error": "In our tests on 54 crystals with direct gaps over 1.2 eV, it missed the refractive index measured below the gap by 3% on average, while Abbe numbers were about a quarter too high, and absorption near the edge was often only half the measured."}, "notes": ["The onsets rest on HSE06's gap, which is too narrow in such halides, and leave out excitons, which lower a real edge and so take back part of that error. In our tests on five, that gap lay from 1.5 eV under the measured edge of absorption to 0.3 above it.", "The remaining notes are on the crystal's structure and ground state.", "The gap of a halide in r²SCAN is typically 25 to 35% too narrow, by our tests."], "structure": {"cell": {"a": 4.439, "c": 24.033}, "sites": [["K", "2a", 0, 0, 0], ["K", "4e", 0, 0, 0.1694], ["Cd", "4e", 0, 0, 0.409], ["Cl", "4e", 0, 0, 0.3029], ["F", "2b", 0, 0, 0.5], ["F", "8g", 0, 0.5, 0.0869]], "relaxed_in": "r²SCAN", "starting_structure": "a calculated one from the Alexandria database"}, "values": {"refractive_index_at_long_wavelengths": 1.55, "electronic_permittivity": 2.4, "refractive_index_at_589_nm": 1.56, "refractive_index_at_589_nm_by_polarisation": {"across c": 1.55, "along c": 1.59}, "birefringence_at_long_wavelengths": 0.037, "birefringence_at_589_nm": 0.041, "abbe_number": 55, "onset_of_direct_absorption_at_1_per_μm_eV": 5.82, "onset_above_band_gap_eV": 0.54, "onset_of_direct_absorption_at_10_per_μm_eV": 7.03, "direct_absorption_at_589_nm_per_μm": 0, "efficiency_of_an_ideal_solar_cell_0.5_μm_thick_by_direct_absorption_percent": 0.0}, "ground_state": {"method": "r²SCAN", "program": "dft", "energy_above_hull_meV_per_atom": 8, "magnetic_order": "none"}, "notes_on_the_results": {"notes": ["Every transition is moved up by 0.91 eV, which makes the least direct gap 5.42 eV, as in HSE06. The band gap in HSE06 is 5.29 eV, and without phonons nothing is absorbed between the two.", "The transition across r²SCAN's least direct gap, at Γ, is weak: its Kane energy 2|p|²/m is 0.69 eV, as a mean over polarisations (1.0 across c and 0.00 along c). That is summed over the 2 transitions within about 0.03 eV of the lowest. The first transition at that point whose mean Kane energy is 1 eV or more lies 0.54 eV higher.", "Direct absorption that is under 1 per μm, but can still matter in a thick piece, begins at the least direct gap of 5.42 eV.", "Some polarisation reaches 1 per μm at 5.53 eV, and at 5.86 eV all of them do, a spread of 0.33 eV. By axis, it is first reached at 5.53 eV across c and 5.86 eV along c. In between, the strongest absorption falls back to 1.1 per μm, at 5.85 eV.", "Up to 12 eV, the mean ε₂, smoothed by 0.1 eV, has peaks of 2.7 at 10.3 eV and 2.5 at 11.7 eV."]}, "run_times": {"this_property": ["HSE06 single point with band energies (12 atoms, 25 k-points, bands at 5 k-points): 14 s on 16 vCPUs (AMD EPYC).", "r²SCAN single point with independent-particle optics (12 atoms, 100 k-points, 50-point k-mesh for the optics, 105 bands, k·p interpolation between the k-points): 55 s on 4 vCPUs (Intel Xeon).", "r²SCAN single point with independent-particle optics (12 atoms, 100 k-points, 1 k-point for the optics, 28 empty bands): 21 s on 4 vCPUs (Intel Xeon).", "Together these used 8.8 vCPU-minutes."]}}